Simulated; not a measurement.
{"subject": "Diffusion of one In adatom at an A step (with a square microfacet) of Zn(0001)", "series": ["Adatoms at an A step (with a square microfacet) of Zn(0001), in which the adatom changes", "In adatoms at an A step (with a square microfacet) of metals' close-packed faces, in which the substrate's metal changes"], "substrate": "The cell has Zn₁₀₈ and one adatom, in 7.78 × 18.63 Å at 90°, and is 25.7 Å high. It was cut from the hcp crystal (a = 2.594 Å in r²SCAN+rVV10, and r²SCAN+rVV10's c/a of 1.881), with close-packed rows along x, and its lowest 54 atoms are held. The slab is the vicinal (1 0 -1 8) face, whose straight steps have no kinks and lie only four or five rows apart. The clean slab was relaxed in each semilocal method, also from one random shake, which found nothing lower by over 0.02 eV. No other reconstruction was tried, whatever the real face does.", "method": {"r²SCAN+rVV10": "Plane-wave PAW in the DFT code, with a cutoff of 450 eV (the middle of a smooth one), 4 × 2 k-points shifted off Γ, Gaussian smearing of 0.15 eV extrapolated to zero, and a dipole correction. Sites and saddles were run without spin, unless a test of each found a lower magnetic state. Each site and saddle is converged to 0.03 eV/Å on DFT's own forces, and each saddle's DFT curvature along its path is negative or nearly zero, unless a doubt says otherwise. Forces had an SCF tolerance of 1e-6 eV an atom, which is looser than the default. Each energy had the default, and the program's search for lower electronic states.", "PBEsol": "Converged in the same way at its own lattice constant (+0.1%), with a cutoff of 420 eV. Its points began at r²SCAN+rVV10's, and it had no search of its own for other sites or paths.", "RPBE": "Converged in the same way at its own lattice constant (+3.2%), with a cutoff of 420 eV. Its points began at r²SCAN+rVV10's, and it had no search of its own for other sites or paths.", "search": "The learned potential PET-MAD-S v1.6.0, corrected to this case's 54 r²SCAN+rVV10 points, proposed the structures. From 18 unlike places it found 3 sites and traced 2 paths between sites, and 1 exchange with one surface atom, of which DFT followed the lowest if it came within about 0.6 eV of the hops. Every energy here is DFT's, but which sites a saddle joins, and the stability of each point in other directions, rest on that corrected potential.", "left_out": "The energies have no zero-point or thermal part, and no spin–orbit coupling. The cell is neutral, and the surface has no defects but those named."}, "known_errors": ["Against 5 measured barriers along steps, r²SCAN+rVV10's median error is 35% (0.27 eV), and against 10 measured Ehrlich–Schwoebel barriers it is 0.15 eV (120% of their mean size), with 0.68 eV the worst. PBEsol's are 39% and 136%, and RPBE's 30% and 98%. Always guessing the median measured value would err by 18% and 0.05 eV (44%), so both miss our marks. It was noticed afterwards that one measured descent probably counts from a trap at the step's brink. Counted so, r²SCAN+rVV10's median error falls to 0.10 eV (85%), which still misses. Real steps have kinks, at which descent can be easier. On flat faces, mostly of metals, r²SCAN+rVV10's barriers have a median error of 26% against 87 measurements, which misses our mark of 20%.", "Against 26 measured adsorption energies of metal atoms, nearly all on metals, r²SCAN+rVV10's median error is 26% (0.53 eV; always guessing the measured median gives 15%), and it binds too strongly in 21. That misses our mark of 10%.", "A harder search from other starts, begun on another potential, was made for 7 random cases of this sort (1 slower one had not ended, and may do worse). It changed none of 27 barriers by over 0.03 eV, and 1 more had a value in only one of the searches. Rearranged structures are only met by chance, and it met one over 0.1 eV below the usual search's lowest in none of those cases.", "In 4 random cases at steps, one more layer with a finer k-mesh and more vacuum changed barriers by a mean of 0.02 eV (4% of their mean size) and at most 0.05 eV, and adsorption energies by a mean of 0.01 eV (1% or less of their mean size) and at most 0.01 eV. It changed one case's Ehrlich–Schwoebel barriers by more, from +0.09 to -0.06 eV by a hop, and from -0.07 to -0.16 by exchange. Wider terraces weren't tried. "], "meanings": "An adsorption energy is from the clean slab and the free atom, and is negative where the atom binds. The terrace's hop runs along the step, between the first and second rows behind the edge's own. A barrier for descending counts from the lowest site at the brink, or from the terrace's if the brink has none. An Ehrlich–Schwoebel barrier is the descent's saddle less that of the terrace's hop. In an exchange the adatom takes the place of an atom of the edge, and pushes it out to the step's foot. Exchange on the terrace and along the foot isn't covered, though on some (100) faces it is the terrace's easier move.", "energies_eV": {"barrier for hopping along the step's foot": {"r²SCAN+rVV10": 0.075, "PBEsol": 0.072, "RPBE": 0.055}, "barrier for descending by a hop": {"r²SCAN+rVV10": 0.138, "PBEsol": 0.153, "RPBE": 0.122}, "barrier for descending by exchange": {"r²SCAN+rVV10": 0.176, "PBEsol": 0.144, "RPBE": 0.066}, "adsorption energy at the step's foot": {"r²SCAN+rVV10": -2.697, "PBEsol": -2.721, "RPBE": -1.971}}, "not_found": ["r²SCAN+rVV10 has no barrier for hopping on the terrace, as its search found no stable site or no path for that."], "agreement_between_methods": ["The barrier for hopping along the step's foot spans 0.020 eV among these 3 methods, or 30% of their mean size.", "The adsorption energy at the step's foot spans 0.750 eV among these 3 methods, or 30% of their mean size.", "Of descent by a hop and descent by exchange, descent by a hop is lower in r²SCAN+rVV10, while descent by exchange is lower in RPBE, while the two lie within 0.02 eV in PBEsol.", "They agree on the sign of each energy that more than one of them gives."], "rates_per_second": {"about": "At 25, 100, 250 and 400 °C, for crossing one copy of that saddle from the site that its barrier counts from, by transition-state theory with no tunnelling or recrossing. Every method takes r²SCAN+rVV10's prefactors, which treat the adatom alone, on a held slab, as a quantum harmonic oscillator. The prefactors haven't been checked against measurements, and an error of 0.1 eV in a barrier changes a rate 49-fold at 25 °C and 5.6-fold at 400 °C.", "hopping along the step's foot": {"prefactor": "1.3e12, 1.3e12, 1.3e12, 1.3e12 (from vibrations of 1.2, 2.1 and 2.6 THz at the site, and 2.3 and 2.4 THz across the saddle)", "note": "The barrier is under 3 kT from 25 °C in r²SCAN+rVV10, PBEsol and RPBE. The motion is then no longer by separate hops, and the rate is only a scale.", "r²SCAN+rVV10": "6.8e10, 1.2e11, 2.4e11, 3.4e11", "PBEsol": "7.6e10, 1.3e11, 2.5e11, 3.6e11", "RPBE": "1.5e11, 2.3e11, 3.7e11, 4.9e11", "fastest_over_slowest": "2.2, 1.9, 1.6, 1.4"}, "descending by a hop": {"prefactor": "7.7e11, 7.7e11, 7.7e11, 7.7e11 (from vibrations of 0.7, 1.1 and 2.9 THz at the site, and 1.1 and 2.7 THz across the saddle)", "note": "The barrier is under 3 kT from 250 °C in RPBE, and from 400 °C in r²SCAN+rVV10 and PBEsol. The motion is then no longer by separate hops, and the rate is only a scale.", "r²SCAN+rVV10": "3.6e9, 1.0e10, 3.6e10, 7.1e10", "PBEsol": "2.0e9, 6.6e9, 2.6e10, 5.5e10", "RPBE": "6.6e9, 1.7e10, 5.1e10, 9.4e10", "fastest_over_slowest": "3.3, 2.6, 2, 1.7"}, "descending by exchange": {"prefactor": "1.3e12, 1.3e12, 1.3e12, 1.3e12 (assumed to be that for hopping along the step's foot, so these rates may be tenfold off or more)", "note": "The barrier is under 3 kT from 25 °C in RPBE, and from 400 °C in PBEsol. The motion is then no longer by separate hops, and the rate is only a scale.", "r²SCAN+rVV10": "1.3e9, 5.3e9, 2.5e10, 6.0e10", "PBEsol": "4.6e9, 1.4e10, 5.1e10, 1.0e11", "RPBE": "9.6e10, 1.6e11, 2.9e11, 4.0e11", "fastest_over_slowest": "72, 31, 11, 6.7"}}, "sites_and_saddles_in_r²SCAN+rVV10": {"site at the brink": {"nearest_neighbours_A": "1 Zn at 2.77, 2 Zn at 2.94", "distance_beyond_the_edge's_row_A": -0.89, "height_over_the_edge's_row_A": 2.49, "most_displaced_atom_of_the_slab": "Zn, by 0.22 Å", "adatom's_Bader_charge_e": 0.29, "adatom's_Hirshfeld_moment_muB": 0.0, "change_in_the_work_function_eV": -0.07, "atoms_around_the_adatom_A": "In 0.00 0.00 0.00; Zn -0.01 1.74 -2.16; Zn 1.30 -0.62 -2.56; Zn -1.31 -0.62 -2.56; Zn 2.59 1.54 -2.02; Zn -2.60 1.54 -2.02; Zn 0.00 -2.78 -2.95"}, "saddle of the descent by a hop": {"nearest_neighbours_A": "2 Zn at 2.78", "distance_beyond_the_edge's_row_A": 0.91, "height_over_the_edge's_row_A": 2.27, "most_displaced_atom_of_the_slab": "Zn, by 0.07 Å", "adatom's_Bader_charge_e": 0.31, "adatom's_Hirshfeld_moment_muB": 0.0, "change_in_the_work_function_eV": -0.19, "adatom's_rough_share_of_the_motion_along_the_path": 0.95, "atoms_around_the_adatom_A": "In 0.00 0.00 0.00; Zn 1.33 -0.23 -2.43; Zn -1.35 -0.23 -2.42; Zn -0.01 -2.43 -2.74; Zn 2.58 -2.45 -2.70; Zn -2.60 -2.45 -2.70; Zn -1.31 1.94 -3.87; Zn 1.29 1.94 -3.88"}, "saddle of the descent by exchange": {"nearest_neighbours_A": "1 Zn at 2.68, 1 Zn at 2.83, 1 Zn at 2.87, 1 Zn at 3.01", "distance_beyond_the_edge's_row_A": -0.25, "height_over_the_edge's_row_A": 1.97, "most_displaced_atom_of_the_slab": "Zn, by 1.46 Å, with its neighbours 1 Zn at 2.46, 1 Zn at 2.57, 1 In at 2.68, 1 Zn at 2.77, 1 Zn at 2.92 Å", "adatom's_Bader_charge_e": 0.16, "adatom's_Hirshfeld_moment_muB": 0.0, "change_in_the_work_function_eV": 0.07, "adatom's_rough_share_of_the_motion_along_the_path": 0.31, "atoms_around_the_adatom_A": "In 0.00 0.00 0.00; Zn -0.56 2.11 -1.56; Zn 1.19 -1.43 -2.13; Zn -1.39 -1.42 -2.07; Zn 2.42 0.75 -1.62; Zn -2.73 0.72 -1.59; Zn 1.16 0.76 -3.92"}, "site at the step's foot": {"nearest_neighbours_A": "1 Zn at 2.77, 1 Zn at 2.87, 1 Zn at 2.88, 2 Zn at 3.00", "distance_beyond_the_edge's_row_A": 2.65, "height_over_the_edge's_row_A": 0.36, "most_displaced_atom_of_the_slab": "Zn, by 0.22 Å", "adatom's_Bader_charge_e": 0.2, "adatom's_Hirshfeld_moment_muB": 0.0, "change_in_the_work_function_eV": -0.01, "atoms_around_the_adatom_A": "In 0.00 0.00 0.00; Zn -0.02 1.91 -2.00; Zn 1.31 -2.38 -0.93; Zn -1.34 -2.37 -0.93; Zn -1.34 -0.24 -2.68; Zn 1.31 -0.24 -2.70; Zn 2.58 1.89 -2.06; Zn -2.62 1.90 -2.06; Zn -0.02 -2.41 -3.30"}, "saddle along the step's foot": {"nearest_neighbours_A": "1 Zn at 2.78, 1 Zn at 2.90, 2 Zn at 2.95", "distance_beyond_the_edge's_row_A": 2.86, "height_over_the_edge's_row_A": 0.29, "most_displaced_atom_of_the_slab": "Zn, by 0.40 Å", "adatom's_Bader_charge_e": 0.24, "adatom's_Hirshfeld_moment_muB": 0.0, "change_in_the_work_function_eV": -0.03, "adatom's_rough_share_of_the_motion_along_the_path": 0.97, "atoms_around_the_adatom_A": "In 0.00 0.00 0.00; Zn -0.01 -2.63 -0.91; Zn -0.01 -0.45 -2.87; Zn 1.30 1.68 -2.05; Zn -1.32 1.68 -2.04; Zn 2.58 -0.48 -2.48; Zn -2.60 -0.48 -2.48; Zn 2.58 -2.65 -0.95; Zn -2.61 -2.65 -0.95; Zn -0.01 3.82 -1.49"}}, "clean_surface": {"work_function_eV": {"r²SCAN+rVV10": 4.3, "PBEsol": 4.27, "RPBE": 3.96}}, "free_atom": {"moment_muB": {"r²SCAN+rVV10": 1.0, "PBEsol": 1.0, "RPBE": 1.0}}, "run_times": ["r²SCAN+rVV10 relaxation of a bulk metal in the DFT code (2 atoms): 10 s on 8 vCPUs (AMD EPYC).", "r²SCAN+rVV10 relaxation of a clean slab (108 atoms): 30 s on one H100.", "search for sites and paths on the learned potential PET-MAD-S v1.6.0 (109 atoms): 338 s on 8 vCPUs (Intel Xeon).", "r²SCAN+rVV10 single points that steer the search in the DFT code, 7 runs (109 atoms): 9 to 21 s each on one H100.", "search for sites and paths on the learned potential PET-MAD-S v1.6.0, corrected to the DFT points so far, 4 runs (109 atoms): 420 to 1,067 s each on 8 vCPUs (AMD EPYC, Intel Xeon).", "r²SCAN+rVV10 points that settle a minimum, and its search for lower states, in the DFT code, 4 runs (109 atoms): 31 to 60 s each on one H100.", "r²SCAN+rVV10 points that settle a saddle, and its search for lower states, in the DFT code, 6 runs (109 atoms): 35 to 70 s each on one H100.", "r²SCAN+rVV10 single point of a clean slab, with the search for lower states, in the DFT code (108 atoms): 27 s on one H100.", "r²SCAN+rVV10 states of a free atom in the DFT code (1 atoms): 169 s on 8 vCPUs (AMD EPYC).", "r²SCAN+rVV10 single points for the adatom's vibrations in the DFT code, 4 runs (109 atoms): 25 to 32 s each on one H100.", "PBEsol relaxation of a bulk metal in the DFT code (2 atoms): 8 s on 8 vCPUs (AMD EPYC).", "PBEsol relaxation of a clean slab, 2 runs (108 atoms): 9 to 20 s each on one H100.", "PBEsol single point of a clean slab, with the search for lower states, in the DFT code (108 atoms): 20 s on one H100.", "PBEsol states of a free atom in the DFT code (1 atoms): 49 s on 8 vCPUs (AMD EPYC).", "PBEsol points that settle a minimum, and its search for lower states, in the DFT code, 2 runs (109 atoms): 31 to 32 s each on one H100.", "PBEsol points that settle a saddle, and its search for lower states, in the DFT code, 3 runs (109 atoms): 27 to 35 s each on one H100.", "RPBE relaxation of a bulk metal in the DFT code (2 atoms): 8 s on 8 vCPUs (AMD EPYC).", "RPBE relaxation of a clean slab, 2 runs (108 atoms): 11 to 21 s each on one H100.", "RPBE single point of a clean slab, with the search for lower states, in the DFT code (108 atoms): 20 s on one H100.", "RPBE states of a free atom in the DFT code (1 atoms): 86 s on 8 vCPUs (AMD EPYC).", "RPBE points that settle a minimum, and its search for lower states, in the DFT code, 2 runs (109 atoms): 28 to 34 s each on one H100.", "RPBE points that settle a saddle, and its search for lower states, in the DFT code, 3 runs (109 atoms): 39 to 64 s each on one H100."]}